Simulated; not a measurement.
{"formula": "Ba3Mg2Cu2P4", "space_group": "P-3m1", "property": "Seebeck coefficient against doping and temperature", "of": {"carriers": "electrons"}, "method": {"name": "Boltzmann equation at a constant relaxation time, on HSE06's bands with spin–orbit coupling, as our own script fitted them to its levels and r²SCAN's", "program": "The DFT code and BoltzTraP2 26.3.1", "known_error": "In our tests on 16 doped crystals with gaps under 1 eV in r²SCAN, it missed 66 measured coefficients by 20 μV/K in the median, and nine in ten by under 70. Our checks add no k-points between the lines that a note describes, so a value can occasionally be off by several times what they show, above all where many bands cross near an edge, as in a supercell."}, "notes": ["Each mass is that of one parabolic band with as many electrons and the same conductivity or Seebeck coefficient. Those are of the electrons alone, and count the undoped crystal's own among them.", "While one sign of carrier conducts, the coefficient depends on how the relaxation time changes with energy, and not on its length. The second set of values has scattering in proportion to the density of states, which in doped crystals missed measurements by more, nearly always falling short, and sometimes had the wrong sign.", "Doping only moves the Fermi level in the static crystal's bands, which is crude at 10²¹ per cm³. Phonon drag and polarons are left out, and whether the crystal can be so doped or so heated isn't calculated."], "caution": "Some of these results are doubtful; see the notes after them.", "structure": {"cell": {"a": 4.276, "c": 16.753}, "sites": [["Ba", "1a", 0, 0, 0], ["Ba", "2c", 0, 0, 0.2706], ["Mg", "2d", "1/3", "2/3", 0.4442], ["Cu", "2d", "1/3", "2/3", 0.8645], ["P", "2d", "1/3", "2/3", 0.1353], ["P", "2d", "1/3", "2/3", 0.6018]], "relaxed_in": "r²SCAN", "starting_structure": "a calculated one, made by putting other elements into a structure from the Materials Project or the Crystallography Open Database and relaxing it with the learned potential PET-OMat"}, "values": {"net_doping_per_cm3": [1e+18, 1e+19, 1e+20, 1e+21], "seebeck_coefficient_microvolt_per_K": {"300 K": [-562, -364, -169, -52], "600 K": [-614, -437, -242, -100], "900 K": [-26, -445, -299, -138]}, "seebeck_coefficient_with_scattering_by_density_of_states_microvolt_per_K": {"300 K": [-549, -352, -159, 0], "600 K": [-542, -410, -213, -35], "900 K": [296, -300, -247, -70]}, "seebeck_coefficient_by_axis_microvolt_per_K": {"a": {"300 K": [-563, -365, -169, -52], "600 K": [-614, -438, -242, -100], "900 K": [-21, -445, -300, -138]}, "c": {"300 K": [-522, -325, -134, -53], "600 K": [-593, -398, -205, -91], "900 K": [null, -453, -267, -127]}}, "conductivity_over_relaxation_time_1e18_per_ohm_m_s": {"300 K": [0.037, 0.37, 3.6, 32], "600 K": [0.036, 0.35, 3.4, 32], "900 K": [0.14, 0.35, 3.3, 31]}, "conductivity_over_relaxation_time_by_axis_1e18_per_ohm_m_s": {"a": {"300 K": [0.054, 0.54, 5.3, 47], "600 K": [0.052, 0.51, 5.1, 47], "900 K": [0.21, 0.52, 4.9, 47]}, "c": {"300 K": [0.0031, 0.031, 0.26, 1.2], "600 K": [0.0022, 0.021, 0.2, 1.3], "900 K": [null, 0.018, 0.16, 1.2]}}, "undoped_seebeck_coefficient_microvolt_per_K": {"600 K": 208, "900 K": 137}, "undoped_seebeck_coefficient_with_scattering_by_density_of_states_microvolt_per_K": {"600 K": 523, "900 K": 370}, "undoped_seebeck_coefficient_by_axis_microvolt_per_K": {"a": {"600 K": 214, "900 K": 141}, "c": {"600 K": null, "900 K": null}}, "undoped_conductivity_over_relaxation_time_1e18_per_ohm_m_s": {"600 K": 0.0085, "900 K": 0.15}, "undoped_conductivity_over_relaxation_time_by_axis_1e18_per_ohm_m_s": {"a": {"600 K": 0.013, "900 K": 0.22}, "c": {"600 K": null, "900 K": null}}, "undoped_carriers_of_each_sign_per_cm3": {"600 K": 8.3e+16, "900 K": 1.5e+18}, "fermi_level_above_the_conduction_band_bottom_eV": {"300 K": [-0.11, -0.05, 0.02, 0.23], "600 K": [-0.27, -0.15, -0.02, 0.21], "900 K": [-0.39, -0.26, -0.08, 0.18]}, "conductivity_mass_in_electron_masses": {"300 K": [0.76, 0.76, 0.78, 0.89], "600 K": [0.81, 0.81, 0.82, 0.88], "900 K": [0.84, 0.84, 0.85, 0.9]}, "seebeck_mass_in_electron_masses": {"300 K": [1.7, 1.7, 1.6, 1.8], "600 K": [1.5, 1.5, 1.5, 1.8], "900 K": [1.6, 1.6, 1.6, 1.8]}, "highest_power_factor_over_relaxation_time_1e10_W_per_m_K2_s": {"300 K": 10, "600 K": 32, "900 K": 60}, "doping_at_that_power_factor_per_cm3": {"300 K": 1e+20, "600 K": 1e+21, "900 K": 1e+21}, "seebeck_coefficient_at_that_power_factor_microvolt_per_K": {"300 K": -169, "600 K": -100, "900 K": -138}, "gap_of_these_bands_eV": 0.72}, "ground_state": {"method": "r²SCAN", "program": "dft", "energy_above_hull_meV_per_atom": 8, "magnetic_order": "none"}, "notes_on_the_results": {"notes": ["The bands are r²SCAN's, corrected by a fit to HSE06's own levels at 35 k-points. Near the edges the fit misses a point that is left out of it by about 2 meV, on average.", "The bands have a gap of 0.72 eV, against a gap of 0.25 eV in r²SCAN with spin–orbit coupling. HSE06 was made self-consistent on a thin k-mesh, which can widen a narrow gap by about 0.05 eV.", "The sums count the calculated bands' states within 1.2 eV of the band edges, with BoltzTraP2's limit on the Fermi function's argument (fd._FD_XMAX) set to 60. For the second set, our script finds the mean squared velocity at each energy in bins of 0.005 meV, on up to eight randomly shifted k-meshes.", "BoltzTraP2 interpolated the bands from 1,096 k-points that symmetry leaves distinct, and misses further points near the edges by about 1 meV. The crystal's lattice planes lie up to 16.8 Å apart, so each k-point near a band edge was put on a line of 16 across the zone, at right angles to those planes. As a check, the sums were repeated with lines of half as many, and with a Fourier series that is smoother from one line to the next, each time with other random shifts. That changes the given tables of Seebeck coefficients and conductivities by 5% or less, with a coefficient's size taken as at least 86 μV/K and at most 500. Any that it changes by over 5%, or doesn't give, is null, as is an axis's coefficient wherever its conductivity is. So is any mass or power factor that rests on one, or itself changes by over 10%, or whose best doping isn't settled. The values along an axis are null wherever it conducts under 2% as well as the best, since the fit's errors of a few meV can exceed the bands' own dispersion along it.", "The undoped crystal's own electrons and holes change the coefficient by 10 μV/K or more up to 10¹⁸ per cm³ at 600 K and up to 10¹⁹ at 900 K, and the second set's often at heavier doping and lower temperature too. Those values hang on the gap, and on giving electrons and holes the same relaxation time.", "The undoped values hang on the gap, and the coefficient above all on the assumption that electrons and holes have the same relaxation time. At 600 K they hold only for a perfect crystal, since a real one's defects can outnumber so few carriers. At 300 K so few carriers cross the gap that they aren't given.", "The values without an axis are for grains of all orientations side by side. It can conduct under 5% as well along c as it does at best, so the coefficient there is of little use, and a few carriers of the other sign can set it.", "The highest power factor is sought among the dopings of 10¹⁷ to 10²¹ per cm³ that give the coefficient the carriers' own sign, and leave the Fermi level within 0.5 eV of the gap. At 600 and 900 K it is still rising at one of those limits.", "The remaining notes are on the crystal's structure and ground state.", "In r²SCAN, a gap as narrow as this crystal's is often half the real one, or less."]}, "run_times": {"this_property": ["r²SCAN+SOC single point with band energies, 6 runs (11 atoms, 98 k-points): from 10 s (bands at 4 k-points) to 33 s (bands at 96 k-points) on 16 vCPUs, summing to 1.8 min.", "Gaussian-process model of a hybrid's correction to the bands, 3 runs: 1 s each on 4 vCPUs, summing to 3 s.", "HSE06+SOC single point with band energies, 2 runs (11 atoms, 16 k-points, light settings): 1.7 min (bands at 13 k-points) and 2.6 min (bands at 18 k-points) on 16 vCPUs.", "r²SCAN+SOC single point with band energies, 7 runs (11 atoms, 98 k-points): from 35 s to 52 s (both of those: bands at 135 k-points) on 16 vCPUs (Intel Xeon), summing to 5.0 min.", "BoltzTraP2, band interpolation and Boltzmann transport, 3 runs (11 atoms, 9 bands): from 33 s (556 irreducible k-points) to 49 s (1,096 irreducible k-points) on 4 vCPUs (AMD EPYC), summing to 2.2 min.", "Together these used 3.1 vCPU-hours."]}}